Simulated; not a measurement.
{"formula": "Mg2TeS", "space_group": "P3m1", "property": "point defect", "of": {"defect": "interstitial H"}, "method": {"name": "DD-RSH-CAM supercell at one k-point, with the atoms held where r²SCAN+rVV10 left them after a search in PBEsol, and corrected for its size", "program": "VASP 6.6.1, with our DFT code for the band gap and the permittivities, and pydefect 0.10.1 for the correction", "known_error": "Hydrogen's levels were 0.13 eV from measured ones on average in eight semiconductors."}, "notes": ["Charges from +1 to −1 were calculated, in a supercell of 48 atoms whose images lie 11.0 Å apart. There, at one mean-value k-point, away from Γ, VASP relaxed eleven defect structures with PBEsol, and then, with r²SCAN+rVV10, the best at each charge that the defect held. A relaxation stops, often at its first step in the second functional, once it is predicted to gain under 4 meV more in the first or 8 meV in the second, and that gain is counted. One that runs out of steps may have up to 50 meV left. The size correction (after Kumagai and Oba) uses a static permittivity of 7.0 to 7.7 by axis.", "VASP then ran DD-RSH-CAM on four of the defect's structures and on the perfect cell, with the atoms held. Those are the states that were stable in r²SCAN or might become so, and the hybrid hasn't tested any other charge. The valence-band top is the perfect cell's highest level, moved by r²SCAN's step from its k-point to the true top, and the gap of 3.1 eV is DD-RSH-CAM's by our DFT code. These values leave out spin–orbit coupling, which narrows the ground state's gap by 0.27 eV. DD-RSH-CAM's share of exact exchange falls from 100% at short range to 22% at long range, which is the inverse of the crystal's electronic permittivity, and is half way between at 0.4 Å.", "Only its likeliest places were calculated, so a lower one may have been missed. Only the nearest neighbours are listed, so longer bonds may be left out.", "The remaining notes are on the crystal's structure and ground state.", "The gap in r²SCAN+rVV10 is typically 20 to 30% too narrow, by our tests.", "With spin–orbit coupling a gap in r²SCAN+rVV10 is usually too narrow, so it needn't be nearer the real one than the gap without."], "caution": "The crystal's structure or ground state is in some doubt; see the notes after the results.", "values": {"host_band_gap_eV": 3.09, "stable_charges": [1, -1], "transition_levels": [{"charges": "+1/-1", "above_valence_band_eV": 1.71, "below_conduction_band_eV": 1.38}]}, "structure": {"cell": {"a": 4.275, "c": 6.96}, "sites": [["Mg", "1a", 0, 0, 0], ["Mg", "1b", "1/3", "2/3", 0.4371], ["Te", "1a", 0, 0, 0.5984], ["S", "1b", "1/3", "2/3", 0.0867]], "relaxed_in": "r²SCAN+rVV10", "starting_structure": "a calculated one from the Open Quantum Materials Database"}, "ground_state": {"method": "r²SCAN+rVV10", "program": "our DFT code", "energy_above_hull_meV_per_atom": 91, "magnetic_order": "none"}, "notes_on_the_results": {"notes": ["As the Fermi level rises through the gap, the defect's charge goes from +1 to −1. (+1/−1) lies 1.71 eV above the valence-band top and 1.38 eV below the conduction-band bottom. It takes more than one electron at once (negative U), and there the charge 0 lies 0.94 eV higher.", "Counting from the valence-band top, the study from r²SCAN+rVV10's energies, in HSE06's gap of 2.4 eV, has (+1/−1) at 1.15 eV. That puts (+1/−1) 1.25 eV below HSE06's conduction-band bottom.", "At a charge of +1, it has 1 S at 1.33 Å, and one Mg atom has moved 1.8 Å away from it. At a charge of −1, it has 3 Mg at 2.04 Å.", "The remaining notes are on the crystal's structure and ground state.", "Another structure of this formula, one from Alexandria in space group I-42d, lies 35 meV per atom below the crystal."]}, "run_times": {"this_property": ["Our DFT code, r²SCAN DFPT permittivity and Born charges with their ground state (4 atoms, 196 k-points, further k-points of its own for the field's response): 29 s on 4 vCPUs (Intel Xeon).", "Our DFT code, RPA@r²SCAN dielectric matrix at one q-point with its ground state (4 atoms, 9 k-points, 989 empty bands, 150 eV screening cutoff): 12 s on 16 vCPUs (Intel Xeon).", "Our DFT code, DD-RSH-CAM single point (4 atoms, 108 k-points): 17 s on 16 vCPUs (Intel Xeon).", "Our DFT code, r²SCAN single point, 2 runs (4 atoms): 9 s (108 k-points) and 10 s (450 k-points) on 4 vCPUs (AMD EPYC).", "Our DFT code, r²SCAN single point with band energies, 2 runs (4 atoms, 108 k-points): 6 s (bands at 3 k-points) and 11 s (bands at 69 k-points) on 4 vCPUs (AMD EPYC).", "Our DFT code, HSE06 single point (4 atoms, 108 k-points): 23 s on 16 vCPUs (Intel Xeon).", "Our DFT code, r²SCAN single point with band energies (4 atoms, 240 k-points, bands at 4 k-points): 4 s on 4 vCPUs (Intel Xeon).", "Our DFT code, r²SCAN DFPT Γ-point phonons, permittivity and Born charges with their ground state (4 atoms, 196 k-points, further k-points of its own for the field's response): 49 s on 4 vCPUs (Intel Xeon).", "pydefect, finite-size charge corrections, 21 runs: 2 to 5 s each on 4 vCPUs (AMD EPYC), summing to 62 s.", "Its runs, timed or not, include those on the perfect crystal, and the semilocal search for the defect's structures."]}}